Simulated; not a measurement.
{"formula": "CuAuIn2S4", "space_group": "Fmm2", "property": "point defect", "of": {"defect": "Au vacancy"}, "method": {"name": "r²SCAN supercell at one k-point, searched from several starting structures in PBEsol, corrected for its size, and set against HSE06's band edges", "program": "VASP 6.6.1, with our DFT code for the band edges and the permittivity, and pydefect 0.10.1 for the correction"}, "notes": ["Charges from +1 to −1 were calculated, in a supercell of 48 atoms whose images lie 10.6 Å apart. There, at one mean-value k-point, away from Γ, VASP relaxed eight defect structures with PBEsol, and then, with r²SCAN, the best at each charge that the defect held. A relaxation stops, often at its first step in the second functional, once it is predicted to gain under 4 meV more in the first or 8 meV in the second, and that gain is counted. One that runs out of steps may have up to 50 meV left. The size correction (after Kumagai and Oba) uses a static permittivity of 10.2 to 12.8 by axis.", "Only the nearest neighbours are listed, so longer bonds may be left out.", "The remaining notes are on the crystal's structure and ground state.", "r²SCAN puts Cu's and Ag's filled d levels too high, so such a compound's gap is typically 0.6 to 1.1 eV too narrow, and can close."], "caution": "Some of these results are doubtful; see the notes after them.", "structure": {"cell": {"a": 7.994, "b": 7.987, "c": 11.441}, "sites": [["Cu", "4a", 0, 0, 0], ["Au", "4a", 0, 0, 0.4008], ["In", "8b", 0.25, 0.25, 0.2263], ["S", "8c", 0, 0.2469, 0.0972], ["S", "8d", 0.2151, 0, 0.8612]], "relaxed_in": "r²SCAN", "starting_structure": "a calculated one from the Alexandria database"}, "values": {"host_band_gap_eV": 1.75, "stable_charges": [0, -1], "transition_levels": [{"charges": "0/-1", "above_valence_band_eV": 0.16, "below_conduction_band_eV": 1.59, "kind": "shallow acceptor"}], "formation_energy_with_fermi_level_at_valence_band_top_eV": {"+1": 0.86, "0": 0.78, "-1": 0.94}, "formation_energy_with_fermi_level_in_mid_gap_eV": 0.06, "growth_for_these_energies": {"favours_the_defect": "most", "chemical_potentials_from_elements_at_0_K_eV": {"Au": -0.14}, "in_equilibrium_with": ["the phases into which the crystal would decompose, in its place", "solid AuInS₂ from OQMD", "solid CuInS₂ from the Materials Project", "solid AuS from our own calculations", "solid CuIn₅S₈ from the Materials Project"]}, "opposite_growth": {"chemical_potentials_from_elements_at_0_K_eV": {"Au": 0.0}, "in_equilibrium_with": ["the phases into which the crystal would decompose, in its place", "elemental Au"], "adds_to_formation_energy_eV": 0.14}}, "ground_state": {"method": "r²SCAN", "program": "our DFT code", "energy_above_hull_meV_per_atom": 51, "magnetic_order": "none"}, "notes_on_the_results": {"notes": ["Aligned by the mean electrostatic potential, HSE06's valence-band top lies 0.65 eV below r²SCAN's, and its conduction-band bottom 0.12 eV above r²SCAN's, whose gap is 0.98 eV with the supercell's settings. These values leave out spin–orbit coupling, which hardly changes the ground state's gap. Unless it is said below, a deep level stays put while those edges move, so its depth changes by that edge's shift.", "The level (0/−1) is shallow: no deeper state of its hole was found by a search that began in PBEsol, and a hydrogen-like model with a calculated band mass of 1.6 free-electron masses binds it by roughly 0.16 eV. No positive state was found to be stable in the gap (though +1 misses by only 0.08 eV).", "At a charge of −1, its 2 nearest S (at first 2.32 Å away) move about 0.25 Å inwards.", "At a charge of +1 it or the atoms near it can rearrange, but the best such structure that was found misses being stable by 0.08 eV where it comes nearest: one S atom nearby moves 1.2 Å towards the site, and then has 1 S at 2.10 Å, while one other S atom moves 1.2 Å towards the site.", "These energies put the crystal 51 meV per atom above its competing phases of other formulas, so it is taken as level with them, which narrows the chemical potentials' range or fixes them.", "At a charge of +1 at least one starting structure didn't settle, or rearranged the whole cell, and is left out.", "With the Fermi level less than 0.82 eV below the conduction-band bottom its energy is below zero, so it would form until it had pushed the Fermi level back. No growth is in equilibrium with so unstable a crystal. Its own atoms' chemical potentials are on average 0.05 eV higher than those that are used, and one element's may be many times that, which would shift the formation energies, but not the levels."], "on_the_method": {"known_error": "This sort of defect wasn't checked systematically, but donors' levels deeper than 0.1 eV were 0.4 eV from measured ones on average, and anion vacancies' 0.6 eV; formation energies were 0.5 eV off for Schottky and Frenkel pairs, nearly all in halides, and a like calculation of neutral oxygen vacancies was 0.8 eV off."}}, "run_times": {"this_property": ["Our DFT code, r²SCAN single point (8 atoms, 4×4×4 k-mesh): 11 s on 4 vCPUs (Intel Xeon).", "Our DFT code, HSE06 single point with band energies (8 atoms, 75 k-points, bands at 1 k-point): 56 s on 16 vCPUs (Intel Xeon).", "Our DFT code, r²SCAN single point with band energies (8 atoms, 5×5×5 k-mesh, bands at 4 k-points): 10 s on 4 vCPUs (Intel Xeon).", "Our DFT code, r²SCAN DFPT Γ-point phonons, permittivity and Born charges with their ground state (8 atoms, 128 k-points, 432-point k-mesh for the density and further k-points of its own for the field's response): 2.1 min on 16 vCPUs (Intel Xeon).", "pydefect, finite-size charge corrections, 7 runs: 2 to 3 s each on 4 vCPUs (AMD EPYC), summing to 16 s.", "Its runs, timed or not, include those on the perfect crystal, and any on an element, but not those behind its hull of competing phases."]}}